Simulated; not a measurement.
{"title": "H(g) + Br* → HBr(g), at a surface Ge atom on Br-covered Ge(001)-2×1", "sort": "abstraction by a radical", "process": "epitaxy on Ge from the vapour, or its doping, pretreatment or contamination", "equation": "H(g) + Br* → HBr(g)", "surface": "Br-covered Ge(001)-2×1: rows of dimers, eight to a cell. Each dangling bond bears Br. The site is a surface Ge atom. In the equation, * marks a group on the surface.", "molecules": ["atomic hydrogen"], "series": [{"series": "abstraction by a radical, as the crystal changes (reaction: H(g) + Br* → HBr(g); face: (001)-2×1; cover of the other sites: Br)", "what_changes": "the crystal", "here": "Ge, at a surface Ge atom"}, {"series": "abstraction by a radical, as the face changes (reaction: H(g) + Br* → HBr(g); crystal: Ge; cover of the other sites: Br; at a surface Ge atom)", "what_changes": "the face", "here": "(001)-2×1"}], "method": {"slab": "The slab has 7 atomic layers, and was built at the bulk's r²SCAN+rVV10 lattice constants. Its lowest two layers are held, as is the underside's ending of H. The top's reconstruction and cover were chosen, and weren't tested against others. For this record DFT relaxed all but the 64 held atoms of the slab's 160 (Ge₁₁₂H₃₂Br₁₆), in a periodic cell of 16.00 by 16.00 Å at 90° (2.56 nm²) that is 27.5 Å high.", "dft": "Plane-wave PAW DFT in our DFT code, with a cutoff of 510 eV (around which the plane waves fade out), the single k-point (0.25, 0.25), Gaussian smearing of 0.02 eV and a dipole correction. Each gas is one molecule in a box, at the same cutoff. Structures were converged on r²SCAN+rVV10's own forces, to 0.03 eV/Å unless a doubt says otherwise, by our optimiser, in which a learned potential only chooses the next point. Each energy is then a single point with a search for lower electronic states, magnetic ones included. The values in HSE06-D3(BJ), rev-vdW-DF2 and RPBE are such single points on r²SCAN+rVV10's structures, and not those methods' own minima or saddles. RPBE has no dispersion term, so can put a state that dispersion binds, as it does a large adsorbed molecule, far too high.", "search": "Paths were searched with the potential PET-MAD (PET-MAD-S 1.6, learned from r²SCAN without spin), with D3(BJ) added. From 1 choice of reacting atoms it relaxed 98 poses with the bonds half made, tried to climb from 7 of them to saddles, and drove the bonds from 10 other starts, and found 10 paths, repeats included. 3 of the lowest paths were then tried in DFT. The record gives one that runs downhill from the gas if there is one, and otherwise the lowest, preferring those without side reactions. A lower path, or another reaction altogether, may exist. Any barrier between the gas and the path's start wasn't searched for in DFT.", "clusters": "A value “on a cluster” is the slab's in HSE06-D3(BJ), plus the named method's less HSE06-D3(BJ)'s on H10BrGe4, which is cut from each structure around the reacting atoms, with H on its 9 cut bonds. A gas is its own cluster. Those runs are our DFT code's, all-electron and scalar-relativistic, with the functionals in x2c-TZVPPall with added diffuse functions, and with no counterpoise correction. CCSD(T) is on restricted Hartree–Fock orbitals, with a frozen core and frozen natural orbitals, in x2c-TZVPPall, and MP2 adds the step to x2c-QZVPPall with diffuse functions, without extrapolating. Whatever the cluster leaves out, such as most of a molecule's binding by dispersion, stays the hybrid's. As a test of the cut, the change from r²SCAN+rVV10 to HSE06-D3(BJ) in the reaction energy differs by 0.04 eV between cluster and slab, or 6% of that value.", "zero_point_terms": "They are harmonic, from the vibrations of 6 atoms at and around the reacting bonds, with all the others held. Each is for r²SCAN+rVV10's own states, and needn't suit a method whose value is between others.", "warnings": "The optimiser's points go through the program's interface for dynamics, which can warn of a trajectory's energy whenever the search jumps to an unrelated structure. A real change of electronic state at a given structure shows against its single point, and is then listed as a doubt."}, "known_errors": ["This sort of step missed our check against measurements. Against 3 measured activation energies for an H atom to take hydrogen from silicon or diamond, with zero-point terms added and the lowest of our mechanisms for each, r²SCAN+rVV10 was off by 0.15 eV on average (131% of their mean size), and too low in each. Most of that error is diamond's, as silicon has almost no barrier.", "In 94 random steps of this kind, a second search with two to four times the tries found a path more than 0.1 eV lower, or one with no barrier, in 6, where barriers averaged 1.0 eV. Six slower ones hadn't ended, and neither search can find a mechanism that wasn't among its routes.", "On our structures, mostly of non-metals, VASP's single points repeated 133 of r²SCAN+rVV10's barriers to 0.008 eV on average (1% of their mean size), and 159 reaction energies to 0.012 eV (1%). A finer k-mesh moved such values by under 0.01 eV on average (under 1%), and by 0.17 eV at most.", "Energies are electronic ones, extrapolated to no smearing, with no zero-point, thermal or entropy terms and no spin–orbit coupling. They hold for this slab and coverage, and the slab's size wasn't varied for this case."], "reacting_bonds": {"site_and_mechanism": "the radical bonds to the Br atom", "bonds_to_form": ["H161–Br159"], "bonds_to_break": ["Ge11–Br159"]}, "outcome": "No barrier was found along this path. DFT followed it downhill to the reacted state. It starts 0.10 eV below the reactants apart, with the gas's nearest atom 3.0 Å from one of the surface's. That took a rough scan of the bonds' lengths out of a shallow minimum, which rose by no more than 0.02 eV. The path's largest rise is from the path's end to the products apart.", "values": [{"quantity": "barrier from the path's start to its end", "definition": "No saddle was found, in r²SCAN+rVV10. The other methods didn't test that.", "eV": {"r²SCAN+rVV10": 0.0}}, {"quantity": "largest rise", "definition": "Each method's own largest rise from one state to a later one, between the reactants and the products, among the states that it calculated. In r²SCAN+rVV10 it's from the path's end to the products apart.", "eV": {"r²SCAN+rVV10": 0.32, "CCSD(T) on a cluster": 0.32, "HSE06-D3(BJ)": 0.38, "rev-vdW-DF2": 0.34, "RPBE": 0.09, "ωB97M-V on a cluster": 0.34}, "agreement": "The slab's 3 methods with dispersion span 0.06 eV, or 19% of r²SCAN+rVV10's value.", "zero_point_term_to_add_eV": {"r²SCAN+rVV10": -0.03}}, {"quantity": "adsorption energy", "definition": "The energy of the path's start less that of the reactants apart. It's negative where the gas binds, before it reacts. Only places near the reacting sites were searched.", "eV": {"r²SCAN+rVV10": -0.1, "CCSD(T) on a cluster": -0.03, "HSE06-D3(BJ)": -0.03, "rev-vdW-DF2": -0.09, "RPBE": 0.09, "ωB97M-V on a cluster": 0.01}, "agreement": "The slab's 3 methods with dispersion agree on the sign, and span 0.07 eV. RPBE, without dispersion, has the opposite sign to r²SCAN+rVV10.", "zero_point_term_to_add_eV": {"r²SCAN+rVV10": 0.03}}, {"quantity": "reaction energy", "definition": "The energy of the products apart less that of the reactants apart. It's negative where the step releases energy. The surface after was relaxed from this path's end, and may not be in its lowest form.", "eV": {"r²SCAN+rVV10": -0.75, "CCSD(T) on a cluster": -0.7, "HSE06-D3(BJ)": -0.62, "rev-vdW-DF2": -0.95, "RPBE": -1.22, "ωB97M-V on a cluster": -0.72}, "agreement": "The slab's 3 methods with dispersion agree on the sign, and span 0.33 eV, or 44% of r²SCAN+rVV10's value. RPBE, without dispersion, has the same sign as r²SCAN+rVV10.", "zero_point_term_to_add_eV": {"r²SCAN+rVV10": 0.14}}, {"quantity": "reaction energy before anything leaves", "definition": "The energy of the path's end less that of the reactants apart.", "eV": {"r²SCAN+rVV10": -1.06, "CCSD(T) on a cluster": -1.02, "HSE06-D3(BJ)": -1.01, "rev-vdW-DF2": -1.3, "RPBE": -1.19, "ωB97M-V on a cluster": -1.06}, "agreement": "The slab's 3 methods with dispersion agree on the sign, and span 0.29 eV, or 27% of r²SCAN+rVV10's value. RPBE, without dispersion, has the same sign as r²SCAN+rVV10.", "zero_point_term_to_add_eV": {"r²SCAN+rVV10": 0.17}}, {"quantity": "desorption energy of what leaves", "definition": "The energy of the products apart less that of the path's end. It includes the surface's relaxation afterwards, and no barrier to it was searched for.", "eV": {"r²SCAN+rVV10": 0.32, "CCSD(T) on a cluster": 0.32, "HSE06-D3(BJ)": 0.38, "rev-vdW-DF2": 0.34, "RPBE": -0.03, "ωB97M-V on a cluster": 0.34}, "agreement": "The slab's 3 methods with dispersion agree on the sign, and span 0.06 eV, or 19% of r²SCAN+rVV10's value.", "zero_point_term_to_add_eV": {"r²SCAN+rVV10": -0.03}}], "states": {"about": "All of these are r²SCAN+rVV10's, unless a key names another method. An atom's number is its place in the cell, and a bonded neighbour is any atom within about 1.3 times the sum of the covalent radii, which at a saddle can be a mere contact. Energies count from the surface before the step, with any arriving gas far away. Stiff vibrations are the harmonic ones above 1300 cm⁻¹, of the atoms around the reacting bonds alone. Bader's charges are left out where their basins were doubtful, and on a slab with covalent bonds between like atoms, where their signs can mislead. Löwdin's are on another scale, and are too positive by the electrons that their orbitals miss, as their mean shows. Atoms' moments are Hirshfeld's. A slab's gap and edges are those of the whole thin slab at its k-points, surface states and underside included, so they aren't the material's own. Those points omit Γ, so they can overstate even the slab's gap, and serve only to compare states. Where a molecule has no bound empty level, its LUMO is a state of its box. The dipole is the whole cell's, and is positive where its positive end is on top.", "in_order": [{"state": "the surface before the step", "is": "a minimum", "lengths_Å": {"Ge11–Br159": 2.3}, "bonded_neighbours_Å": {"Ge11": "Br159 2.30, Ge23 2.45, Ge27 2.45, Ge12 2.52", "Br159": "Ge11 2.30"}, "loewdin_charges_e": {"Ge11": 0.24, "Br159": -0.13, "mean of all atoms": 0.03}, "gap_eV": {"r²SCAN+rVV10": 1.74, "HSE06-D3(BJ)": 2.14}, "band_edges_from_the_vacuum_eV": {"r²SCAN+rVV10": {"highest_filled": -6.27, "lowest_empty": -4.53}, "HSE06-D3(BJ)": {"highest_filled": -6.51, "lowest_empty": -4.36}}, "dipole_e_Å": -1.57}, {"state": "the arriving gas", "is": "an atom of H", "bonded_neighbours_Å": {"H161": "none"}, "loewdin_charges_e": {"H161": 0.0, "mean of all atoms": 0.0}, "moments_muB": {"molecule": 1.0, "H161": 1.0}}, {"state": "the path's start", "is": "a minimum", "energy_eV": -0.1, "lengths_Å": {"H161–Br159": 3.04, "Ge11–Br159": 2.3}, "bonded_neighbours_Å": {"Ge11": "Br159 2.30, Ge27 2.45, Ge23 2.45, Ge12 2.52", "Br159": "Ge11 2.30", "H161": "none"}, "loewdin_charges_e": {"Ge11": 0.24, "Br159": -0.13, "H161": -0.02, "mean of all atoms": 0.03}, "moments_muB": {"cell": 1.0, "H161": 0.86}, "gap_eV": {"r²SCAN+rVV10": 1.74, "HSE06-D3(BJ)": 2.14}, "dipole_e_Å": -1.59}, {"state": "the path's end", "is": "a minimum", "energy_eV": -1.06, "lengths_Å": {"H161–Br159": 1.44, "Ge11–Br159": 3.25}, "stiff_vibrations_per_cm": [2351], "bonded_neighbours_Å": {"Ge11": "Ge27 2.46, Ge23 2.47, Ge12 2.53", "Br159": "H161 1.44", "H161": "Br159 1.44"}, "loewdin_charges_e": {"Ge11": 0.07, "Br159": -0.06, "H161": 0.19, "mean of all atoms": 0.03}, "moments_muB": {"cell": 1.0, "Ge11": 0.43, "Br159": 0.11}, "gap_eV": {"r²SCAN+rVV10": 0.74, "HSE06-D3(BJ)": 1.06}, "dipole_e_Å": -1.5}, {"state": "the surface after the step", "is": "a minimum", "bonded_neighbours_Å": {"Ge11": "Ge23 2.46, Ge27 2.46, Ge12 2.53"}, "loewdin_charges_e": {"Ge11": 0.09, "mean of all atoms": 0.03}, "moments_muB": {"cell": 1.0, "Ge11": 0.53}, "gap_eV": {"r²SCAN+rVV10": 0.84, "HSE06-D3(BJ)": 1.19}, "band_edges_from_the_vacuum_eV": {"r²SCAN+rVV10": {"highest_filled": -6.18, "lowest_empty": -5.33}, "HSE06-D3(BJ)": {"highest_filled": -6.39, "lowest_empty": -5.2}}, "dipole_e_Å": -1.55}, {"state": "the leaving gas", "is": "a molecule of HBr", "lengths_Å": {"H161–Br159": 1.42}, "stiff_vibrations_per_cm": [2636], "bonded_neighbours_Å": {"Br159": "H161 1.42", "H161": "Br159 1.42"}, "loewdin_charges_e": {"Br159": -0.14, "H161": 0.22, "mean of all atoms": 0.04}, "homo_lumo_gap_eV": {"r²SCAN+rVV10": 6.8, "HSE06-D3(BJ)": 7.32}}]}, "structures": {"about": "Positions in Å of the reacting groups and the atoms that hold them, with the vacuum along +z. The slab is periodic in its plane, so two bonded atoms may be printed a cell apart. The minima and saddles are r²SCAN+rVV10's.", "the path's start": "Ge11 8.74 8.00 15.33; Ge12 11.26 8.00 15.33; Ge23 8.09 6.00 14.08; Ge27 8.09 10.00 14.08; Br159 7.98 8.01 17.51; H161 6.05 6.08 18.83", "the path's end": "Ge11 8.69 8.02 15.47; Ge12 11.22 8.01 15.35; Ge23 8.09 6.06 14.08; Ge27 8.10 9.96 14.07; Br159 8.14 7.71 18.66; H161 8.07 6.32 18.30"}, "run_times": ["relaxations with the learned potential PET-MAD and D3(BJ) (160 atoms): 30 s on 8 vCPUs (AMD EPYC).", "search for the step's paths with the learned potential PET-MAD and D3(BJ) (161 atoms): 1,545 s on 16 vCPUs (AMD EPYC).", "r²SCAN+rVV10 relaxation in our DFT code, with the learned potential PET-MAD choosing the steps (160 atoms): 105 s on 16 vCPUs (AMD EPYC).", "r²SCAN+rVV10 single point in our DFT code, with a search for lower electronic states (160 atoms): 225 s on 16 vCPUs (AMD EPYC).", "r²SCAN+rVV10 relaxation of a molecule in our DFT code, with the learned potential PET-MAD choosing the steps, 2 runs (1 to 2 atoms): 13 to 35 s each on 8 vCPUs (AMD EPYC).", "r²SCAN+rVV10 single point of a molecule in our DFT code, with a search for lower electronic states, 2 runs (1 to 2 atoms): 13 to 34 s each on 8 vCPUs (AMD EPYC).", "r²SCAN+rVV10 search for saddles and their ends in our DFT code, with the learned potential PET-MAD choosing the steps (161 atoms): 6,893 s on 32 vCPUs (AMD EPYC).", "r²SCAN+rVV10 single point in our DFT code, with a search for lower electronic states, 3 runs (159 to 161 atoms): 200 to 273 s each on 32 vCPUs (AMD EPYC).", "r²SCAN+rVV10 relaxation in our DFT code, with the learned potential PET-MAD choosing the steps (159 atoms): 397 s on 32 vCPUs (AMD EPYC).", "rev-vdW-DF2 single point of a molecule in our DFT code, with a search for lower electronic states, 2 runs (1 to 2 atoms): 9 to 10 s each on 8 vCPUs (AMD EPYC).", "RPBE single point of a molecule in our DFT code, with a search for lower electronic states, 2 runs (1 to 2 atoms): 5 to 7 s each on 8 vCPUs (AMD EPYC).", "HSE06-D3(BJ) single point of a molecule in our DFT code, with a search for lower electronic states, 2 runs (1 to 2 atoms): 8 to 10 s each on 8 vCPUs (AMD EPYC).", "rev-vdW-DF2 single point in our DFT code, with a search for lower electronic states (160 atoms): 152 s on 16 vCPUs (AMD EPYC).", "RPBE single point in our DFT code, with a search for lower electronic states (160 atoms): 178 s on 16 vCPUs (AMD EPYC).", "HSE06-D3(BJ) single point in our DFT code, with a search for lower electronic states (160 atoms): 37 s on one H200.", "rev-vdW-DF2 single points on 3 structures in our DFT code, with a search for lower electronic states (161 atoms): 389 s on 32 vCPUs (AMD EPYC).", "RPBE single points on 3 structures in our DFT code, with a search for lower electronic states (161 atoms): 345 s on 32 vCPUs (AMD EPYC).", "HSE06-D3(BJ) single points on 3 structures in our DFT code, with a search for lower electronic states (161 atoms): 121 s on one H200.", "r²SCAN+rVV10 force constants by finite differences in our DFT code, 3 runs (159 to 161 atoms): 748 to 1,270 s each on 32 vCPUs (AMD EPYC).", "r²SCAN+rVV10 force constants by finite differences in our DFT code, 2 runs (1 to 2 atoms): 20 to 24 s each on 8 vCPUs (AMD EPYC).", "r²SCAN+rVV10 force constants by finite differences in our DFT code (160 atoms): 932 s on 16 vCPUs (AMD EPYC).", "single points of a molecule or a capped cluster in HSE06-D3(BJ), ωB97M-V, r²SCAN+rVV10, in a triple-zeta basis, in our DFT code, 6 runs (1 to 15 atoms): 3 to 21 s each on 8 vCPUs (AMD EPYC).", "CCSD(T) of a molecule or a capped cluster in a triple-zeta basis, with MP2 in a quadruple-zeta one, in our DFT code, 4 runs (13 to 15 atoms): 40 to 203 s each on 16 vCPUs (AMD EPYC, Intel Xeon).", "CCSD(T) of a molecule or a capped cluster in a triple-zeta basis, with MP2 in a quadruple-zeta one, in our DFT code, 2 runs (1 to 2 atoms): 2 to 4 s each on 8 vCPUs (AMD EPYC)."]}